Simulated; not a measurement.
{"formula": "HfPt6Al", "space_group": "P4/mmm", "property": "relaxed structure and formation energy", "method": {"name": "r²SCAN", "program": "our DFT code", "known_error": "On alloys and other crystals with few anions or none in our tests, it missed measured formation enthalpies by 0.05 eV per atom and volumes by 1.5% on average. Its competing phases and elements may have used any of our builds. Put on one zero, their energies agreed within 0.13 meV per atom in nine of ten, but about one magnetic run in fifty ended in another state."}, "notes": ["A learned potential took the relaxation's first steps, and DFT finished it. No distortion of lower symmetry was looked for, except any that an order of spins or orbitals brings, so the crystal may be unstable against one.", "The values with spin–orbit coupling rest on a further run, with no atom moved. All the others leave it out. In our tests on six compounds, our DFT code and VASP differed by 0.01 eV per atom on average in the coupling's effect on the formation energy.", "The hull is built from a list of measured and predicted phases of these elements, in the same method. Most of those were relaxed by a learned potential and then loosely by DFT, which in a few left the potential's cell as it was.", "In our tests the cohesive energies of 22 transition metals missed by 0.4 eV per atom on average, and a compound carries its elements' errors in proportion.", "The states at the Fermi level are averaged over about 0.1 eV.", "A label such as Pt1 counts that element's sites, in the structure's order.", "The formation energy is relative to hcp Hf, fcc Pt and fcc Al.", "Our list of phases has no other structure of this formula, so none was compared."], "structure": {"cell": {"a": 3.961, "c": 7.856}, "sites": [["Hf", "1a", 0, 0, 0], ["Pt", "1c", 0.5, 0.5, 0], ["Pt", "1d", 0.5, 0.5, 0.5], ["Pt", "4i", 0, 0.5, 0.2552], ["Al", "1b", 0, 0, 0.5]], "relaxed_in": "r²SCAN", "before_relaxation": {"source": "a calculated one from the Alexandria database", "space_group": "P4/mmm", "cell": {"a": 3.988, "c": 7.914}, "sites": [["Hf", "1a", 0, 0, 0], ["Pt", "1c", 0.5, 0.5, 0], ["Pt", "1d", 0.5, 0.5, 0.5], ["Pt", "4i", 0, 0.5, 0.2548], ["Al", "1b", 0, 0, 0.5]]}}, "values": {"formation_energy_eV_per_atom": -0.949, "energy_above_hull_meV_per_atom": 0, "cohesive_energy_eV_per_atom": 6.45, "band_gap_eV": 0.0, "states_at_fermi_level_per_eV_per_atom": 0.49, "unenhanced_sommerfeld_coefficient_mJ_per_K2_per_mol_of_atoms": 1.15, "density_g_per_cm3": 18.53, "volume_Å3_per_atom": 15.41, "magnetic_order": "none", "formation_energy_with_spin_orbit_eV_per_atom": -0.92, "band_gap_with_spin_orbit_eV": 0.0, "states_at_fermi_level_with_spin_orbit_per_eV_per_atom": 0.49, "dimensions_of_bonding": 3, "is_polar": false, "nearest_neighbours_Å": {"Pt–Al": 2.76, "Pt–Pt": 2.76, "Hf–Pt": 2.8}, "neighbours": {"Hf": "12 Pt (4 at 2.80 and 8 at 2.82 Å) [cuboctahedron]", "Pt1": "4 Hf at 2.80 Å and 8 Pt at 2.82 Å [cuboctahedron]", "Pt2": "8 Pt at 2.76 Å and 4 Al at 2.80 Å [cuboctahedron]", "Pt3": "8 Pt (2 at 2.76, 4 at 2.80 and 2 at 2.82 Å), 2 Al at 2.76 Å and 2 Hf at 2.82 Å [cuboctahedron]", "Al": "12 Pt (8 at 2.76 and 4 at 2.80 Å) [cuboctahedron]"}, "shortest_distances_of_other_pairs_Å": {"Hf–Al": 3.93, "Hf–Hf": 3.96, "Al–Al": 3.96}, "lowest_mixture_of_other_formulas": [{"formula": "Hf2Pt9Al", "space_group": "P4/mmm", "share_of_atoms": 0.75, "formation_energy_eV_per_atom": -1.02, "structure_is_from": "Alexandria"}, {"formula": "Pt3Al", "space_group": "P4/mbm", "share_of_atoms": 0.25, "formation_energy_eV_per_atom": -0.736, "structure_is_from": "the Materials Project"}], "energy_above_that_mixture_meV_per_atom": 0}, "notes_on_the_results": {"notes": ["The relaxed crystal is itself among the listed phases, one from Alexandria.", "No lower state came from starting with parallel spins."]}, "run_times": {"relaxation_and_ground_state": ["The learned potential PET-MAD, first guess at the structure, which DFT may not use (8 atoms): 15 s on 4 vCPUs (AMD EPYC).", "Our DFT code, r²SCAN single point, 5 runs (8 atoms): from 8 s (294 k-points, light settings) to 15 s (810 k-points) on 4 vCPUs (AMD EPYC), summing to 58 s.", "Our DFT code, r²SCAN relaxation (8 atoms, 294 k-points, 4 steps): 15 s on 4 vCPUs (AMD EPYC).", "Our DFT code, r²SCAN relaxation (8 atoms, 810 k-points, 4 steps): 9 s on 16 vCPUs (AMD EPYC).", "Our DFT code, r²SCAN single point with band energies (8 atoms, 384 k-points, bands at 186 k-points): 20 s on 4 vCPUs (AMD EPYC).", "Our DFT code, r²SCAN single point with density of states (8 atoms, 144 k-points, 1,152-point k-mesh for the density of states): 15 s on 4 vCPUs (AMD EPYC).", "Our DFT code, r²SCAN+SOC single point with density of states (8 atoms, 144 k-points, 1,152-point k-mesh for the density of states): 19 s on 16 vCPUs (AMD EPYC).", "Together these used 16 vCPU-minutes."]}}